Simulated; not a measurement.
{"formula": "Li3UTe4", "space_group": "P2/c", "property": "Bader charges", "method": {"name": "r²SCAN+rVV10, with Bader's analysis of the density", "program": "our DFT code", "known_error": "In our tests on over 100 crystals, our DFT code's and VASP's mean charges of an element differed by 0.01 e in the median, and by about 0.3 e at most, in perchlorates, where our DFT code's match a calculation with all the electrons."}, "notes": ["Sites are numbered by element in the order of the structure's list, and are given only where an element's atoms differ by 0.05 e or more.", "A Bader charge is not an oxidation state: in a salt it's usually smaller, and in an alloy it also counts how the atoms share the space.", "Our own script averages the atoms' charges, and gives any maximum of the density on a bond between two like atoms of a non-metal or metalloid to those atoms.", "The values leave out spin–orbit coupling.", "The remaining notes are on the crystal's structure and ground state.", "A partly filled 5f shell has several states in r²SCAN, and a calculation can end in one that is up to 0.1 eV per atom above the lowest, with another gap and another ranking of the magnetic orders.", "The ground state's moments on uranium are the spins alone, without the orbital moments that spin–orbit coupling brings. The real moments on uranium, and their order, may be quite different, or they may vanish.", "With moments on an open 5f shell, the gap in r²SCAN+rVV10 was typically one to two thirds of HSE06's in our tests, both without spin–orbit coupling, which may narrow them.", "r²SCAN+rVV10 can choose the wrong magnetic order, or give one to a crystal that really has none."], "caution": "The crystal's structure or ground state is in some doubt; see the notes after the results.", "values": {"mean_charges_e": {"Li": 0.9, "U": 1.75, "Te": -1.11}, "charges_of_unlike_sites_e": {"Te1": -1.17, "Te2": -1.05}, "mean_basin_volumes_Å3": {"Li": 4.2, "U": 21.7, "Te": 45.7}}, "structure": {"cell": {"a": 7.314, "b": 8.528, "c": 7.408, "beta": 110.04}, "sites": [["Li", "2e", 0, 0.1175, 0.25], ["Li", "2e", 0, 0.6364, 0.25], ["Li", "2f", 0.5, 0.8843, 0.25], ["U", "2f", 0.5, 0.3579, 0.25], ["Te", "4g", 0.243, 0.124, 0.0045], ["Te", "4g", 0.2548, 0.3822, 0.501]], "relaxed_in": "r²SCAN+rVV10", "starting_structure": "a calculated one from the Alexandria database"}, "ground_state": {"method": "r²SCAN+rVV10", "program": "our DFT code", "energy_above_hull_meV_per_atom": 70, "magnetic_order": "antiferromagnetic", "kind_of_order_is_decided_in_this_method": false}, "notes_on_the_results": {"notes": ["The remaining notes are on the crystal's structure and ground state.", "The ground state's band edges weren't searched for again with spin–orbit coupling, so its gap with that may be too wide.", "Its orders lie further apart than couplings of spins could put them, mostly by their fillings of the 5f orbitals, so the order is in doubt."]}, "run_times": {"this_property": ["Our DFT code, r²SCAN+rVV10 single point with Bader charges (32 atoms, 45 k-points, spin-polarised): 85 s on 16 vCPUs (Intel Xeon)."]}}